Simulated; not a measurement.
{"material": "amorphous C₅₉H₄₁ at 1.991 g/cm³", "family": "covalent amorphous films", "design": {"base": "C", "second": "H", "second_percent": 41, "third": null, "third_percent": 0, "fourth": null, "fourth_percent": 0, "packing": 80}, "nominal_atomic_percent": {"C": 59.0, "H": 41.0}, "method": "One cell of this glass, which learned potentials quenched from the melt and DFT then relaxed. One cell's values scatter about the glass's. Springs hindered gas molecules from forming while it was hot, and where there is Si they also hinder any O from bonding to C or H. The density is an input. So fast a quench leaves far more dangling bonds than a real film has, and the composition may really crystallise or unmix. VASP then calculated the cells in r²SCAN+rVV10 at one k-point, without spin. A cell counts as relaxed if no force is over 0.15 eV/Å. A learned potential proposes how the ions follow a strain or a field, and directions in which it slides are pinned. That can leave one cell's modulus a fifth too high. The moduli are Voigt's averages, an upper bound. Neighbours are counted within 0.4 Å of the sum of their covalent radii but not across four-membered rings, and their means are over the atoms other than hydrogen. The mean bond length averages each kind of bond's median, and leaves out bonds to hydrogen. The formation energy is from the elements' crystals and molecules, whose runs had their own cutoff and k-meshes, with no correction. The electrons' responses are plain r²SCAN's. The spectrum is of independent electrons on a finer mesh, with the empty bands raised by HSE06's shift. The index is at 633 nm, from ε∞ in a finite field, with that spectrum's dispersion. A defect's absorption can pull a cell's index below √ε∞.", "check_against_measurements": {"summary": "Against measurements on deposited films, at their measured densities, this method's mean error, and its root-mean-square error in a change, were: Young's modulus 15% high and 31% (9 cases, and 4 with no value); index 31% high and 76% (10 cases, and 7 with no value); dielectric constant κ 4% low and 23% (13 cases, and 1 with no value). Over amorphous materials of all sorts, they were 1% high and 2% for 50 bond lengths, and 1% high and 13% for 53 coordination numbers. The index did no better than predicting no change. No formation energy or thermal conductivity was compared.", "properties": {"Young's modulus": {"bar": "missed, with an error in a change of 31%, against a bar of 22% and 143% for predicting no change", "least_change_taken_as_resolved": "37%"}, "dielectric constant κ": {"bar": "missed, with an error in a change of 23%, against a bar of 15% and 40% for predicting no change", "least_change_taken_as_resolved": "27%"}, "mean bond length": {"bar": "missed, with an error in a change of 2.7% among films, against a bar of 2% and 22% for predicting no change", "least_change_taken_as_resolved": "4%"}, "mean coordination number": {"bar": "missed, with an error in a change of 13% (15% among films), against a bar of 10% and 69% for predicting no change", "least_change_taken_as_resolved": "17%"}}, "failed": {"refractive index": "an error in a change of 76%, against a bar of 3.5% and 18% for predicting no change"}}, "atoms_in_the_cell": {"C": 83, "H": 58}, "density_g_per_cm3": 1.991, "youngs_modulus_gpa": 191.367, "mean_coordination": 3.47, "mean_bond_length_angstrom": 1.499, "formation_energy_ev_per_atom": 0.162, "pressure_gpa": 6.47, "bulk_modulus_gpa": 132.094, "shear_modulus_gpa": 76.027, "hse06_gap_between_levels_at_gamma_ev": 0.384, "failures": ["It gave no response to a field. Its gap in r²SCAN is under 0.25 eV, which is too narrow for a finite field."], "structure_from_the_learned_potential": {"cubic_cell_side_angstrom": 9.584, "positions_angstrom": {"C": [[9.481, 8.749, 3.665], [4.829, 5.291, 6.175], [3.662, 7.123, 7.586], [9.527, 7.016, 0.952], [8.485, 0.92, 2.352], [5.44, 8.296, 4.226], [7.379, 8.027, 1.268], [1.93, 8.131, 1.749], [5.442, 6.465, 5.737], [0.867, 1.951, 3.714], [7.737, 3.843, 6.06], [9.221, 0.673, 8.11], [8.97, 4.237, 1.801], [8.899, 0.162, 5.877], [6.926, 1.747, 7.983], [3.0, 0.697, 9.02], [1.567, 2.758, 7.164], [9.18, 6.396, 7.547], [2.995, 7.269, 8.883], [6.187, 5.359, 2.72], [2.429, 3.906, 6.751], [4.94, 6.106, 3.244], [1.524, 2.049, 4.895], [1.711, 1.124, 1.566], [3.048, 4.557, 8.009], [4.666, 0.074, 7.381], [6.953, 0.609, 2.45], [5.809, 1.695, 2.524], [4.59, 4.092, 5.405], [8.561, 8.859, 7.994], [8.688, 8.039, 1.526], [5.41, 3.543, 4.344], [9.322, 9.195, 2.229], [0.997, 1.93, 6.264], [1.294, 7.062, 0.906], [8.87, 2.908, 9.266], [0.78, 5.48, 7.441], [3.66, 3.492, 9.027], [1.732, 5.236, 8.628], [6.593, 4.246, 3.764], [1.068, 9.388, 1.513], [2.048, 6.475, 9.397], [2.408, 3.334, 1.89], [4.228, 5.567, 7.551], [2.533, 1.531, 0.446], [3.373, 3.441, 5.689], [0.346, 6.551, 4.702], [7.605, 4.73, 4.803], [5.962, 7.427, 6.822], [1.317, 4.909, 6.347], [8.998, 1.433, 3.694], [6.385, 4.239, 8.438], [6.854, 8.403, 6.157], [6.581, 6.608, 7.974], [3.846, 1.757, 4.037], [0.006, 0.99, 6.694], [2.546, 8.89, 6.055], [4.096, 1.031, 8.237], [7.817, 5.872, 7.537], [5.284, 6.923, 4.429], [6.248, 9.016, 5.047], [1.127, 5.288, 4.919], [8.223, 1.637, 8.78], [0.692, 7.553, 3.898], [2.781, 7.441, 6.367], [5.118, 5.835, 0.395], [5.095, 2.304, 3.751], [9.482, 7.696, 7.855], [1.594, 2.139, 2.444], [2.952, 2.392, 4.882], [4.59, 2.438, 8.404], [7.399, 4.587, 7.313], [5.485, 5.555, 8.494], [2.828, 2.86, 0.522], [2.007, 7.644, 3.186], [8.012, 8.915, 6.626], [7.056, 4.527, 0.286], [6.492, 9.199, 1.385], [5.917, 4.863, 1.263], [5.892, 2.806, 8.292], [4.824, 8.173, 7.605], [9.043, 0.144, 4.467], [8.066, 3.558, 0.788]], "H": [[2.137, 5.398, 4.517], [1.297, 2.698, 8.196], [3.193, 6.944, 5.496], [9.303, 3.561, 2.577], [9.052, 3.617, 8.459], [5.143, 8.159, 8.652], [1.72, 8.985, 5.361], [2.509, 6.682, 3.174], [6.384, 0.105, 0.408], [0.533, 0.674, 8.725], [7.119, 3.486, 3.192], [4.143, 5.381, 3.422], [6.059, 2.512, 1.866], [2.651, 8.325, 3.744], [7.381, 5.746, 5.094], [8.74, 3.417, 6.108], [4.982, 8.746, 3.361], [3.295, 3.501, 2.514], [9.005, 6.664, 5.238], [0.26, 2.642, 0.097], [3.405, 9.376, 5.604], [8.52, 5.099, 2.274], [6.939, 0.017, 3.343], [0.714, 4.46, 4.337], [9.027, 6.292, 0.341], [7.588, 5.46, 0.112], [1.815, 7.011, 6.527], [6.992, 6.095, 2.706], [5.47, 8.88, 1.603], [0.942, 7.953, 7.881], [2.49, 9.355, 8.839], [8.546, 4.768, 4.285], [4.582, 6.786, 2.475], [8.769, 1.573, 1.55], [0.807, 9.288, 0.459], [1.301, 4.501, 9.308], [5.304, 3.968, 1.384], [7.173, 1.742, 6.926], [8.332, 2.167, 4.146], [7.824, 8.726, 8.772], [1.873, 4.281, 1.92], [7.949, 1.105, 0.099], [7.523, 2.766, 1.279], [6.994, 7.127, 0.837], [6.783, 7.319, 8.758], [6.43, 0.792, 8.126], [4.978, 1.22, 1.995], [2.26, 9.469, 6.92], [4.33, 4.093, 0.015], [0.268, 4.611, 1.302], [3.509, 0.887, 3.492], [7.054, 3.014, 5.931], [6.425, 0.485, 4.896], [3.371, 8.073, 9.48], [2.954, 8.333, 1.452], [5.332, 6.873, 0.628], [4.059, 5.739, 0.588], [5.225, 0.489, 6.561]]}}, "structure_relaxed_by_dft": {"cubic_cell_side_angstrom": 9.584, "positions_angstrom": {"C": [[9.488, 8.754, 3.668], [4.805, 5.302, 6.154], [3.666, 7.139, 7.581], [9.557, 6.976, 1.012], [8.488, 0.909, 2.335], [5.418, 8.306, 4.204], [7.404, 8.012, 1.252], [1.954, 8.143, 1.763], [5.43, 6.468, 5.716], [0.858, 1.951, 3.719], [7.723, 3.826, 6.062], [9.237, 0.682, 8.11], [8.967, 4.225, 1.838], [8.878, 0.186, 5.873], [6.936, 1.749, 8.016], [2.986, 0.725, 9.005], [1.578, 2.749, 7.175], [9.183, 6.42, 7.505], [3.001, 7.281, 8.885], [6.181, 5.361, 2.718], [2.424, 3.907, 6.748], [4.924, 6.101, 3.223], [1.519, 2.029, 4.901], [1.701, 1.142, 1.556], [3.044, 4.571, 8.002], [4.7, 0.1, 7.4], [6.953, 0.599, 2.409], [5.782, 1.664, 2.5], [4.566, 4.094, 5.378], [8.562, 8.87, 7.989], [8.709, 8.014, 1.544], [5.395, 3.528, 4.327], [9.335, 9.186, 2.229], [0.996, 1.925, 6.272], [1.324, 7.053, 0.941], [8.9, 2.909, 9.3], [0.781, 5.485, 7.42], [3.653, 3.515, 9.021], [1.723, 5.255, 8.619], [6.581, 4.233, 3.746], [1.078, 9.391, 1.503], [2.046, 6.497, 9.393], [2.407, 3.346, 1.916], [4.228, 5.578, 7.547], [2.523, 1.561, 0.44], [3.365, 3.433, 5.682], [0.348, 6.523, 4.662], [7.597, 4.707, 4.793], [5.959, 7.43, 6.802], [1.32, 4.909, 6.329], [8.982, 1.439, 3.683], [6.401, 4.248, 8.453], [6.848, 8.416, 6.137], [6.586, 6.614, 7.959], [3.84, 1.723, 4.05], [0.009, 0.998, 6.694], [2.524, 8.922, 6.078], [4.093, 1.056, 8.219], [7.83, 5.876, 7.52], [5.276, 6.932, 4.404], [6.25, 9.027, 5.017], [1.127, 5.264, 4.89], [8.245, 1.646, 8.797], [0.707, 7.559, 3.903], [2.767, 7.466, 6.371], [5.131, 5.85, 0.389], [5.083, 2.28, 3.744], [9.492, 7.705, 7.856], [1.593, 2.147, 2.45], [2.947, 2.368, 4.892], [4.59, 2.457, 8.405], [7.415, 4.584, 7.322], [5.496, 5.556, 8.485], [2.816, 2.891, 0.524], [2.033, 7.688, 3.213], [7.991, 8.948, 6.625], [7.072, 4.527, 0.293], [6.503, 9.177, 1.35], [5.923, 4.87, 1.259], [5.9, 2.811, 8.309], [4.826, 8.171, 7.606], [9.04, 0.151, 4.463], [8.071, 3.551, 0.812]], "H": [[2.138, 5.354, 4.475], [1.304, 2.703, 8.21], [3.163, 6.979, 5.485], [9.282, 3.536, 2.614], [9.095, 3.626, 8.5], [5.183, 8.152, 8.644], [1.683, 9.007, 5.395], [2.562, 6.737, 3.232], [6.364, 0.07, 0.365], [0.562, 0.669, 8.709], [7.103, 3.476, 3.163], [4.126, 5.377, 3.42], [5.986, 2.468, 1.805], [2.645, 8.41, 3.765], [7.385, 5.728, 5.091], [8.718, 3.366, 6.095], [4.932, 8.762, 3.352], [3.314, 3.478, 2.524], [8.98, 6.613, 5.158], [0.284, 2.637, 0.144], [3.376, 9.43, 5.622], [8.513, 5.087, 2.314], [6.929, 9.583, 3.299], [0.701, 4.416, 4.34], [9.061, 6.253, 0.389], [7.607, 5.458, 0.117], [1.802, 7.03, 6.528], [6.988, 6.101, 2.717], [5.491, 8.832, 1.597], [0.952, 7.961, 7.943], [2.485, 9.373, 8.841], [8.541, 4.737, 4.273], [4.566, 6.779, 2.449], [8.8, 1.564, 1.542], [0.825, 9.278, 0.446], [1.288, 4.525, 9.31], [5.3, 3.976, 1.377], [7.164, 1.698, 6.953], [8.303, 2.173, 4.127], [7.838, 8.748, 8.783], [1.888, 4.304, 1.985], [7.973, 1.102, 0.115], [7.518, 2.758, 1.293], [7.026, 7.111, 0.813], [6.784, 7.33, 8.741], [6.425, 0.801, 8.191], [4.95, 1.15, 2.006], [2.248, 9.484, 6.962], [4.327, 4.121, 9.581], [0.273, 4.594, 1.349], [3.496, 0.854, 3.505], [7.01, 3.011, 5.955], [6.424, 0.501, 4.867], [3.384, 8.077, 9.492], [2.978, 8.362, 1.458], [5.331, 6.891, 0.637], [4.071, 5.747, 0.578], [5.333, 0.498, 6.624]]}}, "run_times": ["melt and quenches on learned NEPs in LAMMPS, and an anneal on PET-MAD-S 1.6, 6 runs (141 to 142 atoms): 5,806 to 9,908 s each on 4 vCPUs (AMD EPYC, Intel Xeon).", "r²SCAN+rVV10 relaxation in VASP, 5 runs (141 to 142 atoms): 547 to 2,026 s each on 16 vCPUs (AMD EPYC).", "r²SCAN response to a field in VASP, with no result, 2 runs: 51 to 62 s each on 16 vCPUs (AMD EPYC).", "r²SCAN+rVV10 elastic constants in VASP, 5 runs (141 to 142 atoms): 725 to 1,392 s each on 16 vCPUs (AMD EPYC).", "HSE06 levels in VASP, 3 runs (141 to 142 atoms): 95 to 438 s each on 16 vCPUs (AMD EPYC).", "r²SCAN optical spectrum in VASP, 3 runs (141 to 142 atoms): 394 to 512 s each on 16 vCPUs (AMD EPYC).", "r²SCAN response to a field in VASP (142 atoms): 2,065 s on 16 vCPUs (AMD EPYC).", "r²SCAN+rVV10 force constants in VASP (142 atoms): 417 s on 16 vCPUs (Intel Xeon)."]}